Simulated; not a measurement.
{"material": "amorphous SiO₂/largely crystalline HfO₂ with an oxide layer of Ra", "family": "dipole layers between amorphous silica and largely crystalline hafnia", "design": {"dopant": "Ra", "codopant": null, "share": 50}, "added_cations_1e14_per_cm2": {"Ra": 7.26}, "method": "Learned potentials made this structure. NEP89 quenched the two films, and PET-MAD relaxed them, and then, with every mass set to 25 u, melted the middle of the stack at 5000 K, held it at 3200 K for 4.5 ps, cooled it to 1400 K in 9 ps and then to 100 K, and relaxed it. r²SCAN at 500 eV (PAW, Γ point, dipole correction) then relaxed it for up to 12 steps, towards 0.12 eV/Å. Atoms tagged 0 stayed where the potentials put them, and those tagged 2 moved as one body. The undoped stacks' and crystalline oxides' values were calculated beforehand in the DFT code, with the same PAW files. A threshold shift is the vacuum step of a blank, which is the same stack with a layer of HfO₂, less this stack's.", "check_against_measurements": "This method missed its check: for six elements, differences between mean shifts were 0.32 V off, where 0.25 was allowed and predicting no change gives 0.44. That supports a large change's direction, and not its size. The other quantities are unchecked. No measured shift was compared for Ra.", "limits": "There is no silicon channel, gate metal or fixed charge, and the layer was put at the interface by hand. The potentials have no explicit long-range electrostatics. PET-MAD's energies favour large dipoles more than r²SCAN's do, so it probably exaggerates differences between layers. The slab's free faces can set its gap. The melt's height is fixed by an assumed volume for each oxide, which the added thickness mostly repeats.", "note": "This is one small glass. Its step scatters from glass to glass by 0.6 to 1.2 V, depending on the layer, so only the mean of many is a prediction. A state's shares are as the DFT code divides it among the atoms, and another division would give other shares.", "zero_of_the_shifts": "The blank only adds HfO₂ to HfO₂, which should shift nothing, yet its vacuum step lies 0.26 ± 0.05 V from that of the stack with no layer, for an unknown cause. So the zero of these shifts is unsure by about that much, and those from the blank were mostly more negative than the measured ones.", "threshold_shift_of_all_cells_V": {"mean": -1.057, "standard_error": 0.083, "cells": 127, "mean_from_the_stack_with_no_layer": -0.793}, "r2SCAN": {"vacuum_step_hafnia_less_silica_eV": -0.882, "slab_gap_eV": 3.663, "highest_filled_state_shares": {"Si": 0.0, "O": 0.92, "Hf": 0.05, "Ra": 0.04}, "lowest_empty_state_shares": {"Si": 0.02, "O": 0.6, "Hf": 0.21, "Ra": 0.16}, "threshold_shift_V": -1.035, "largest_force_left_eV_per_angstrom": 0.101, "dopants": {"Ra": {"effective_coordination_number": 5.86, "oxygen_bond_angstrom": 2.823, "share_of_its_oxygens_on_Si": 0.3, "share_of_its_oxygens_on_Hf": 0.76}}, "Si_O_Si_bridges": 44, "oxygens_on_one_Si": 8, "O_O_bonds": 0}, "structure_from_the_learned_potentials": {"cell_angstrom": [10.5, 10.5, 30.0], "elements": "Si Si O O Si O Si O O O O O Si O O O Si O O O O Si O O Si O O O O O Si O O O O O O Si O O Si O O O Si O O O O O O Si O Si O O O Si O Si Si O Si Si Si Si Si O Si O Si O O O O Hf O Hf O O Hf O O Hf Hf Hf O Hf Hf O Hf O O O O O O O O Hf Hf O O O Hf Hf O Hf O O O O O Hf O O Hf Hf O O O Hf O O O O O Hf O O O Hf Hf O O O O Hf Hf Hf O O O O O O Ra Ra Ra Ra O O Ra O Ra Ra O Ra O O", "tags": "1110110010101001010011110011100110001110111001110010000001111010000001102221222211111211211112222121222122122211211222111121112111222122112121211111111111111111", "positions_angstrom": [[10.48, 9.105, 10.202], [1.544, 5.375, 10.929], [9.55, 7.836, 9.858], [8.092, 8.083, 7.722], [0.295, 3.054, 9.034], [5.05, 7.085, 12.059], [3.524, 4.917, 7.747], [3.116, 3.634, 6.803], [1.456, 9.189, 9.526], [4.098, 6.416, 5.255], [4.313, 2.785, 11.374], [0.769, 2.7, 5.826], [6.72, 7.26, 12.355], [2.774, 8.664, 6.225], [2.64, 6.227, 7.388], [8.407, 0.694, 11.844], [5.498, 5.743, 5.888], [0.915, 4.413, 9.741], [1.29, 6.825, 5.3], [4.812, 10.078, 5.819], [3.891, 8.586, 10.334], [4.827, 3.382, 9.941], [9.839, 7.84, 13.765], [3.122, 0.496, 10.712], [6.309, 0.128, 6.014], [5.06, 5.32, 7.394], [7.134, 8.789, 11.901], [0.224, 9.421, 11.779], [3.668, 4.254, 9.232], [6.863, 2.955, 7.457], [2.055, 2.389, 6.782], [5.13, 2.029, 9.114], [1.788, 8.006, 13.463], [10.346, 6.828, 7.641], [1.585, 2.335, 8.341], [8.13, 5.674, 8.735], [7.703, 1.693, 9.6], [7.038, 10.368, 12.343], [5.762, 0.477, 11.459], [6.619, 6.899, 5.832], [8.955, 1.097, 10.363], [10.13, 2.266, 10.333], [5.519, 6.627, 9.587], [3.594, 10.123, 8.254], [2.75, 7.057, 5.994], [1.704, 4.666, 12.422], [6.224, 4.201, 10.089], [6.787, 7.02, 13.91], [6.418, 1.572, 5.254], [9.166, 7.465, 5.4], [6.729, 0.045, 13.877], [3.431, 10.082, 6.648], [10.021, 4.987, 5.889], [7.791, 7.989, 6.114], [2.642, 0.963, 6.284], [6.151, 4.342, 5.28], [6.517, 0.387, 7.599], [0.402, 9.007, 13.345], [7.433, 6.229, 11.289], [2.976, 9.733, 9.676], [4.301, 1.145, 11.68], [9.66, 3.036, 7.81], [6.852, 5.683, 9.859], [9.029, 7.041, 8.561], [10.364, 6.546, 6.03], [6.956, 3.012, 5.824], [6.589, 1.735, 8.484], [8.534, 3.008, 5.427], [9.867, 3.431, 6.235], [9.625, 10.355, 9.618], [4.311, 7.066, 10.6], [7.341, 9.453, 5.561], [6.136, 7.327, 24.74], [8.529, 9.076, 22.732], [3.329, 0.326, 24.687], [6.106, 2.001, 20.706], [5.807, 2.077, 22.928], [9.946, 0.323, 23.218], [6.136, 0.327, 24.74], [3.279, 9.078, 22.73], [9.147, 9.125, 20.354], [4.879, 0.334, 21.131], [5.472, 10.443, 16.647], [9.423, 2.225, 20.459], [0.577, 4.166, 16.46], [7.28, 9.076, 24.317], [9.824, 7.321, 21.133], [7.55, 3.331, 17.969], [4.694, 7.327, 23.213], [7.638, 1.526, 16.631], [2.402, 8.174, 20.84], [4.784, 3.437, 20.994], [7.409, 7.694, 20.523], [5.807, 5.576, 22.927], [3.278, 2.078, 22.73], [0.887, 0.323, 24.743], [3.278, 5.58, 22.731], [7.235, 5.302, 18.965], [8.577, 3.828, 24.692], [8.396, 5.876, 20.513], [2.032, 5.574, 24.318], [6.136, 3.828, 24.741], [0.557, 9.075, 22.93], [8.835, 9.329, 18.348], [7.281, 5.576, 24.318], [2.032, 2.074, 24.318], [1.162, 2.646, 15.45], [7.281, 2.076, 24.318], [0.886, 3.825, 24.746], [3.327, 3.826, 24.686], [0.477, 5.68, 15.239], [4.566, 7.431, 21.134], [8.528, 2.078, 22.733], [0.68, 6.355, 13.362], [0.542, 10.3, 14.24], [3.328, 7.327, 24.689], [9.944, 7.324, 23.218], [4.695, 3.828, 23.214], [6.266, 4.154, 16.753], [9.872, 4.192, 21.108], [3.599, 9.097, 19.552], [0.796, 4.884, 19.732], [0.556, 5.574, 22.931], [7.639, 3.234, 20.319], [0.435, 6.453, 11.382], [2.094, 6.366, 20.156], [0.556, 2.075, 22.933], [4.175, 9.243, 17.52], [4.34, 7.593, 16.54], [8.784, 1.587, 18.744], [0.888, 7.324, 24.743], [2.033, 9.073, 24.317], [9.944, 3.824, 23.219], [9.264, 3.848, 17.042], [8.577, 7.327, 24.692], [8.578, 0.325, 24.69], [0.892, 9.04, 19.893], [5.769, 8.984, 20.523], [4.696, 0.328, 23.215], [7.16, 0.197, 18.071], [5.806, 9.077, 22.927], [6.014, 8.925, 18.568], [8.528, 5.579, 22.733], [0.652, 2.82, 19.487], [1.757, 4.814, 17.926], [3.764, 0.985, 13.185], [2.418, 1.145, 20.224], [0.906, 7.731, 17.39], [1.3, 2.019, 12.868], [10.4, 0.705, 16.598], [9.982, 0.388, 21.104], [5.953, 1.846, 18.731], [5.622, 2.067, 15.143], [2.944, 6.184, 10.604], [4.587, 5.365, 19.291], [4.287, 8.872, 14.078], [9.831, 5.886, 18.997], [7.092, 6.708, 16.416], [7.322, 10.485, 20.326], [2.331, 9.829, 17.066]]}, "structure_after_r2SCAN": {"cell_angstrom": [10.5, 10.5, 30.0], "elements": "Si Si O O Si O Si O O O O O Si O O O Si O O O O Si O O Si O O O O O Si O O O O O O Si O O Si O O O Si O O O O O O Si O Si O O O Si O Si Si O Si Si Si Si Si O Si O Si O O O O Hf O Hf O O Hf O O Hf Hf Hf O Hf Hf O Hf O O O O O O O O Hf Hf O O O Hf Hf O Hf O O O O O Hf O O Hf Hf O O O Hf O O O O O Hf O O O Hf Hf O O O O Hf Hf Hf O O O O O O Ra Ra Ra Ra O O Ra O Ra Ra O Ra O O", "tags": "1110110010101001010011110011100110001110111001110010000001111010000001102221222211111211211112222121222122122211211222111121112111222122112121211111111111111111", "positions_angstrom": [[10.508, 9.082, 10.218], [1.564, 5.37, 10.923], [9.548, 7.829, 9.859], [8.092, 8.083, 7.722], [0.296, 3.058, 9.042], [5.081, 7.065, 12.076], [3.524, 4.917, 7.747], [3.116, 3.634, 6.803], [1.478, 9.142, 9.519], [4.098, 6.416, 5.255], [4.32, 2.719, 11.366], [0.769, 2.7, 5.826], [6.752, 7.216, 12.363], [2.774, 8.664, 6.225], [2.64, 6.227, 7.388], [8.405, 0.639, 11.793], [5.498, 5.743, 5.888], [0.906, 4.435, 9.71], [1.29, 6.825, 5.3], [4.812, 10.078, 5.819], [3.923, 8.538, 10.284], [4.817, 3.347, 9.948], [9.879, 7.761, 13.654], [3.133, 0.452, 10.717], [6.309, 0.128, 6.014], [5.06, 5.32, 7.394], [7.161, 8.72, 11.84], [0.263, 9.45, 11.78], [3.673, 4.23, 9.218], [6.863, 2.955, 7.457], [2.055, 2.389, 6.782], [5.125, 2.02, 9.082], [1.846, 8.043, 13.482], [10.346, 6.828, 7.641], [1.585, 2.335, 8.341], [8.13, 5.674, 8.735], [7.738, 1.685, 9.561], [7.038, 10.301, 12.268], [5.775, 0.411, 11.369], [6.619, 6.899, 5.832], [8.976, 1.068, 10.337], [10.143, 2.252, 10.329], [5.558, 6.605, 9.598], [3.594, 10.123, 8.254], [2.75, 7.057, 5.994], [1.669, 4.621, 12.386], [6.221, 4.167, 10.084], [6.838, 6.984, 13.922], [6.418, 1.572, 5.254], [9.166, 7.465, 5.4], [6.709, -0.035, 13.793], [3.431, 10.082, 6.648], [10.021, 4.987, 5.889], [7.791, 7.989, 6.114], [2.642, 0.963, 6.284], [6.151, 4.342, 5.28], [6.517, 0.387, 7.599], [0.422, 8.98, 13.347], [7.452, 6.147, 11.319], [2.994, 9.698, 9.684], [4.33, 1.077, 11.689], [9.66, 3.036, 7.81], [6.868, 5.647, 9.877], [9.029, 7.041, 8.561], [10.364, 6.546, 6.03], [6.956, 3.012, 5.824], [6.589, 1.735, 8.484], [8.534, 3.008, 5.427], [9.867, 3.431, 6.235], [9.671, 10.336, 9.59], [4.35, 7.037, 10.618], [7.341, 9.453, 5.561], [6.464, 7.062, 24.838], [8.856, 8.811, 22.83], [3.656, 0.061, 24.785], [6.385, 1.788, 20.801], [6.135, 1.812, 23.026], [10.273, 0.058, 23.316], [6.463, 0.062, 24.838], [3.606, 8.813, 22.828], [9.466, 8.856, 20.446], [5.224, 0.074, 21.232], [5.784, 10.144, 16.69], [9.742, 1.958, 20.531], [0.767, 4.145, 16.427], [7.607, 8.811, 24.415], [10.15, 7.041, 21.236], [7.816, 3.115, 18.004], [5.022, 7.062, 23.311], [7.883, 1.349, 16.703], [2.796, 7.812, 20.949], [5.109, 3.226, 21.077], [7.772, 7.454, 20.617], [6.135, 5.311, 23.026], [3.606, 1.813, 22.828], [1.214, 0.058, 24.841], [3.606, 5.315, 22.829], [7.548, 5.069, 19.046], [8.904, 3.563, 24.79], [8.721, 5.586, 20.584], [2.359, 5.309, 24.416], [6.463, 3.563, 24.839], [0.884, 8.81, 23.028], [9.222, 9.095, 18.429], [7.608, 5.311, 24.416], [2.359, 1.809, 24.416], [1.356, 2.668, 15.403], [7.608, 1.811, 24.416], [1.214, 3.56, 24.844], [3.654, 3.561, 24.784], [0.691, 5.734, 15.285], [4.932, 7.145, 21.238], [8.856, 1.813, 22.831], [0.791, 6.362, 13.377], [0.479, 10.241, 14.29], [3.656, 7.062, 24.787], [10.271, 7.059, 23.316], [5.022, 3.563, 23.312], [6.432, 3.923, 16.892], [10.219, 3.932, 21.193], [3.965, 8.803, 19.689], [1.131, 4.59, 19.77], [0.884, 5.31, 23.029], [7.961, 2.99, 20.441], [0.55, 6.534, 11.357], [2.46, 6.056, 20.164], [0.883, 1.81, 23.031], [4.482, 9.032, 17.674], [4.458, 7.33, 16.784], [9.064, 1.37, 18.816], [1.215, 7.059, 24.841], [2.36, 8.808, 24.415], [10.271, 3.559, 23.317], [9.469, 3.716, 17.026], [8.905, 7.062, 24.79], [8.905, 0.06, 24.788], [1.287, 8.738, 20.08], [6.123, 8.715, 20.609], [5.023, 0.063, 23.313], [7.486, -0.014, 18.139], [6.134, 8.812, 23.025], [6.361, 8.706, 18.651], [8.856, 5.314, 22.831], [0.974, 2.514, 19.558], [1.998, 4.56, 17.929], [3.841, 0.891, 13.196], [2.707, 0.745, 20.313], [1.196, 7.585, 17.597], [1.329, 1.912, 12.878], [10.763, 0.675, 16.755], [10.31, 0.127, 21.194], [6.265, 1.576, 18.831], [5.718, 1.876, 15.28], [3.011, 6.123, 10.622], [4.854, 5.096, 19.122], [4.47, 8.81, 14.223], [10.162, 5.62, 19.087], [7.258, 6.5, 16.466], [7.678, 10.207, 20.418], [2.696, 9.802, 17.294]]}, "run_times": ["melt and quench of 2 cells with the learned potential PET-MAD, 64 runs (160 atoms): 1,939 to 7,159 s each on 4 vCPUs (AMD EPYC, Intel Xeon).", "r²SCAN relaxation, 127 runs (160 atoms): 325 to 2,593 s each on 16 vCPUs (AMD EPYC, Intel Xeon).", "HSE06 single point, 4 runs (160 atoms): 514 to 801 s each on 16 vCPUs (AMD EPYC, Intel Xeon)."]}